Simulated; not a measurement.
{"formula": "HfZn2Al5", "space_group": "C2/m", "property": "relaxed structure and formation energy", "method": {"name": "r²SCAN", "program": "dft", "known_error": "On alloys and other crystals with few anions or none in our tests, it missed measured formation enthalpies by 0.05 eV per atom and volumes by 1.5% on average. Its competing phases and elements may have used any of our builds. Put on one zero, their energies agreed within 0.13 meV per atom in nine of ten, but about one magnetic run in fifty ended in another state."}, "notes": ["A learned potential took the relaxation's first steps, and DFT finished it. No distortion of lower symmetry was looked for, except any that an order of spins or orbitals brings, so the crystal may be unstable against one.", "The values with spin–orbit coupling rest on a further run, with no atom moved. All the others leave it out.", "The hull is built from a list of measured and predicted phases of these elements, in the same method. Most of those were relaxed by a learned potential and then loosely by DFT, which in a few left the potential's cell as it was.", "In our tests the cohesive energies of 22 transition metals missed by 0.4 eV per atom on average, and a compound carries its elements' errors in proportion.", "The states at the Fermi level are averaged over about 0.1 eV.", "A label such as Al1 counts that element's sites, in the structure's order.", "The formation energy is relative to hcp Hf, hcp Zn and fcc Al.", "Our list of phases has no other structure of this formula, so none was compared."], "caution": "Some of these results are doubtful; see the notes after them.", "structure": {"cell": {"a": 5.71, "b": 5.489, "c": 8.647, "beta": 102.43}, "sites": [["Hf", "2a", 0, 0, 0], ["Zn", "4i", 0.2891, 0, 0.5215], ["Al", "2b", 0, 0.5, 0], ["Al", "8j", 0.1648, 0.2509, 0.7478]], "relaxed_in": "r²SCAN", "before_relaxation": {"source": "a calculated one from the Alexandria database", "space_group": "C2/m", "cell": {"a": 5.71, "b": 5.561, "c": 8.755, "beta": 102.12}, "sites": [["Hf", "2a", 0, 0, 0], ["Zn", "4i", 0.28, 0, 0.5175], ["Al", "2b", 0, 0.5, 0], ["Al", "8j", 0.1663, 0.2516, 0.7499]]}}, "values": {"formation_energy_eV_per_atom": -0.153, "energy_above_hull_meV_per_atom": 66, "cohesive_energy_eV_per_atom": 3.56, "band_gap_eV": 0.0, "states_at_fermi_level_per_eV_per_atom": 0.31, "unenhanced_sommerfeld_coefficient_mJ_per_K2_per_mol_of_atoms": 0.74, "density_g_per_cm3": 5.57, "volume_Å3_per_atom": 16.54, "magnetic_order": "none", "formation_energy_with_spin_orbit_eV_per_atom": -0.153, "band_gap_with_spin_orbit_eV": 0.0, "states_at_fermi_level_with_spin_orbit_per_eV_per_atom": 0.32, "dimensions_of_bonding": 3, "is_polar": false, "nearest_neighbours_Å": {"Zn–Zn": 2.52, "Zn–Al": 2.61, "Hf–Al": 2.74}, "neighbours": {"Hf": "12 Al at 2.74 to 2.91 Å [cuboctahedron]", "Zn": "4 Zn (1 at 2.52, 2 at 2.79 and 1 at 3.24 Å) and 6 Al (2 at 2.61, 2 at 2.76 and 2 at 2.91 Å)", "Al1": "4 Hf (2 at 2.74 and 2 at 2.86 Å) and 8 Al (4 at 2.90 and 4 at 2.92 Å) [cuboctahedron]", "Al2": "3 Zn (1 at 2.61, 1 at 2.76 and 1 at 2.91 Å), 6 Al at 2.73 to 2.92 Å and 2 Hf at 2.90 and 2.91 Å"}, "shortest_distances_of_other_pairs_Å": {"Hf–Hf": 3.96}, "lowest_mixture_of_other_formulas": [{"formula": "HfAl3", "space_group": "I4/mmm", "share_of_atoms": 0.5, "formation_energy_eV_per_atom": -0.439, "structure_is_from": "the Materials Project"}, {"formula": "Al", "share_of_atoms": 0.25}, {"formula": "Zn", "share_of_atoms": 0.25}], "energy_above_that_mixture_meV_per_atom": 66}, "notes_on_the_results": {"notes": ["In a separate calculation of its elastic constants at 0 K, a strain lowered the structure's energy, so it came out mechanically unstable. These values are for it undistorted.", "No lower state came from starting with parallel or opposed spins."]}, "run_times": {"relaxation_and_ground_state": ["The learned potential PET-MAD, first guess at the structure, which DFT may not use (8 atoms): 14 s on 4 vCPUs (AMD EPYC).", "r²SCAN single point, 6 runs (8 atoms): from 8 s (72 k-points, spin-polarised) to 14 s (240 k-points, spin-polarised, light settings) on 4 vCPUs (AMD EPYC), summing to 67 s.", "r²SCAN single point, 6 runs: from 9 s (8 atoms, 700 k-points) to 11 s (16 atoms, 120 k-points, spin-polarised, light settings) on 16 vCPUs (AMD EPYC), summing to 57 s.", "r²SCAN relaxation, 2 runs (8 atoms): 12 s (384 k-points, 7 steps) and 16 s (700 k-points, 5 steps) on 16 vCPUs (AMD EPYC).", "r²SCAN single point with band energies (8 atoms, 392 k-points, bands at 496 k-points): 11 s on 16 vCPUs (AMD EPYC).", "r²SCAN single point with density of states (8 atoms, 144 k-points, 1,152-point k-mesh for the density of states): 8 s on 16 vCPUs (AMD EPYC).", "r²SCAN+SOC single point with density of states (8 atoms, 144 k-points, 1,152-point k-mesh for the density of states): 23 s on 16 vCPUs (AMD EPYC).", "Together these used 39 vCPU-minutes."]}}